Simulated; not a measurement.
{"formula": "SrAuAl", "space_group": "P2_13", "property": "phonon-limited electrical resistivity", "method": {"name": "Harmonic phonons and their coupling to the electrons by linear response in PBEsol, with spin–orbit coupling, and then the Boltzmann equation, whose result our own script scales to the converged plasma energy", "program": "dft", "known_error": "In our tests on 16 heavy metals it gave 0.6 to 1.3 times the measured resistivities, and typically 0.85 times."}, "notes": ["The mesh of phonons stands for a supercell 12 Å wide. The electrons' smearing of 0.4 eV, with which the phonons were calculated, can hide a weak charge-density wave. For the sums over the Fermi surface, the phonons and their coupling were interpolated onto a much denser mesh.", "The wire is a square one along an edge of the cubic cell, whose walls scatter every electron diffusely. Wires in other directions may differ: in our two tests on cubic metals, they gave up to 7% more in NiAl, and about twice as much in ReO₃.", "In our tests on 19 superconductors, which were without spin–orbit coupling, λ in PBEsol missed the value inferred from experiment by a factor of 1.4 on average.", "It's in PBEsol since we don't run r²SCAN's linear response with spin–orbit coupling."], "caution": "Some of these results are doubtful; see the notes after them.", "values": {"resistivity_300K_microohm_cm": 49, "resistivity_rise_300K_percent_per_K": 0.35, "resistivity_77K_microohm_cm": 9.7, "resistivity_of_8nm_wire_along_best_of_three_axes_300K_microohm_cm": 95, "current_weighted_mean_free_path_300K_nm": 10, "drude_lifetime_300K_fs": 20, "electronic_thermal_conductivity_by_wiedemann_franz_300K_W_per_m_K": 15, "plasma_energy_eV": 2.2, "root_mean_square_fermi_speed_1e6_m_per_s": 0.44, "states_of_both_spins_at_fermi_level_per_eV_per_atom": 0.26, "electron_phonon_coupling_lambda": 0.21, "transport_electron_phonon_coupling": 0.21, "phonon_energy_below_which_half_of_the_transport_coupling_lies_meV": 9.4, "phonon_energy_below_which_half_of_the_resistivity_at_77K_lies_meV": 6.8}, "structure": {"cell": {"a": 6.829}, "sites": [["Sr", "4a", 0.1062, 0.1062, 0.1062], ["Au", "4a", 0.8291, 0.8291, 0.8291], ["Al", "4a", 0.4098, 0.4098, 0.4098]], "relaxed_in": "r²SCAN", "starting_structure": "a calculated one from the Alexandria database"}, "ground_state": {"method": "r²SCAN", "program": "dft", "energy_above_hull_meV_per_atom": 0, "magnetic_order": "none"}, "notes_on_the_results": {"notes": ["A separate calculation in r²SCAN, without spin–orbit coupling, gave 32 μΩ cm at 300 K, so either value may be well off.", "The values aren't for the structure given, but for the one to which it relaxes again in PBEsol without spin–orbit coupling, where its volume is 2.1% smaller.", "In μΩ cm, the resistivity is 1207 times the transport coupling, λ_tr, over the square of the plasma energy in eV, times 0.97 for how fully 300 K excites the phonons, and times 1.03 for the rest: the current favours the states that scatter least, and the bands change within kT of the Fermi level. The rise with temperature and the value at 77 K are by Ziman's formula, which at 77 K lay 10 to 80% above the full Boltzmann equation in our tests.", "The mean free path isn't scaled to the converged plasma energy, and its convergence with the mesh for the Fermi surface wasn't checked. With an eighth of the points on the mesh for the Fermi surface, the resistivity comes out within 1%, and the wire's differs by under 1%. The full mesh's density of states is within 3% of the converged one. The phonons' own mesh wasn't refined. At q = (0.5, 0, 0) and q = (0.5, 0.5, 0.5) in the reciprocal axes of the cell that is given, where a distortion would double the primitive cell, the phonons are merely interpolated, so an instability there could be missed."]}, "run_times": {"this_property": ["PBEsol single point, 2 runs (12 atoms): 8 s (32 k-points) and 23 s (432 k-points) on 4 vCPUs (Intel Xeon).", "PBEsol relaxation (12 atoms, 128 k-points, 4 steps): 19 s on 4 vCPUs (Intel Xeon).", "PBEsol+SOC DFPT electron–phonon coupling with its ground state, Boltzmann resistivity and Eliashberg equations (12 atoms, 108 k-points, 4-point q-mesh, 2,048-point fine k- and q-mesh): 2.1 h on 60 vCPUs (Intel Xeon).", "Together these used 127 vCPU-hours."]}}